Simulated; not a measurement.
{"pair": "Kr–W", "atomic_numbers": [36, 74], "series": ["Short-range repulsion between Kr and another atom", "Short-range repulsion between W and another atom"], "about": "The energy of two neutral atoms as they're pushed together, over that of the separate atoms in the same method. It sets how an ion scatters and slows in plasma etching, sputtering and implantation. Each value is that of the lowest electronic state found with the nuclei at rest. A real collision can be too fast to stay in that state, and can eject electrons, and in a solid the neighbours change the last few eV.", "method": "All-electron calculations in PySCF, spin-unrestricted, with scalar relativity (spin-free X2C), Gaussian nuclei, density fitting and no spin–orbit coupling. The basis is Dyall's uncontracted all-electron triple-zeta one, to which we added even-tempered diffuse functions, and d and f functions in its gaps. It has no counterpoise correction. Of the functionals, r²SCAN is the main one, and only ωB97M-V has a term for dispersion.", "search": "At each distance r²SCAN searched the spins and the numbers of filled σ, π, δ and φ orbitals, in the like double-zeta basis, with real orbitals and the symmetry C2v. It moved one electron at a time, tried the neighbouring distances' configurations and orbitals, and tried opposite spins on the two atoms. The other methods ranked up to twelve of its configurations within 2 eV of its lowest, in that basis. Its own lowest few and each of theirs were then run in the triple-zeta basis, where each method gives its lowest. They all start from r²SCAN's orbitals, so they can miss a state that it puts higher or lacks, as where Hartree–Fock would part the two spins further, or slide into another of the same symmetry. No solution's stability was tested, so one may be a saddle point, and too high. For each free atom, up to eight within 2 eV were run in every method. A d-block atom was also run from every high-spin filling of its s and d orbitals, and of their hybrids. Under about 100 eV, Hartree–Fock then made a like search of its own for the pair, and gives the lower of its two results. MP2 and CCSD(T) weren't run on that search's states.", "correlated_methods": "CCSD(T) is unrestricted MP2 in the triple-zeta basis, plus the difference between CCSD(T) and MP2 in the double-zeta one, without its highest empty orbitals. For the pair it's the lowest over the configurations that are lowest in r²SCAN, ωB97M-V or MP2. A run with an amplitude over 0.6 has broken down, and isn't counted, for the pair or for an atom. CCSD(T) also needs the same Hartree–Fock determinant in both bases. So under 100 eV it isn't given where a jump in the difference between their MP2 correlation energies suggests otherwise, as at about 0.2% of points. MP2 and CCSD(T) correlate the outer 34 of the 110 electrons, and are given only at distances where a gap still lies between those and the rest. In MP2 tests of four heavy pairs that freeze shallow shells, that raised the repulsion by up to 4% at 20 to 110 eV, and by up to 16% at a few eV.", "formulas": "ZBL, Kr–C and Molière aren't calculations of this pair. They're the general screened Coulomb formulas that simulators of sputtering and implantation use, with the last two on Firsov's screening length, as in SDTrimSP's manual (Mutzke et al., report IPP 2019-02).", "numerical_checks": "A sample of 89 pairs was searched again, about twice as widely. Atoms with open d shells are the hardest to search, and there is one such atom in 39 of those pairs, and two in 14. Of the sample's 1845 distances, the second search was over 0.05 eV lower at 5 (at worst by 0.08 eV, for Mg–La at 2.2 Å, or 4% of its energy of 2.11 eV), and the first at 4 (at worst by 0.12 eV, for Br–Zr at 2 Å, or 7.1% of its energy of -1.67 eV). At 24 test geometries of 12 pairs, a much finer grid, exact integrals on the same density, and dropping fewer nearly dependent functions each moved r²SCAN's repulsion by at most 0.004 eV, and at most 0.7%.", "lab_check": "This sort of pair hasn't been checked against measurements, which we have only for pairs of noble gases. Pairs of noble gases missed our check against 26 curves of 14 pairs, which were fitted to the scattering of fast beams between 1954 and 1974, and mostly come from one review (Leonas, Sov. Phys. Usp. 15, 266 (1973)). At the middles of those curves, from 0.4 to 78 eV, r²SCAN's closest approach is off by a mean 5.4% (the mark was 5%, the signed mean is +3.7% and the worst 13%), CCSD(T)'s by 5.4% and the ZBL formula's by 9.7%. In its changes between pairs, of a mean 0.61 Å, r²SCAN is off by 21% (the mark was a third), with the right sign in 219 of the 222 over 0.1 Å.", "doubts": ["All the methods lack spin–orbit coupling, which is strong in W. In rough tests of six pairs with W, Pt, Pb or Bi (smeared r²SCAN without spin, in the double-zeta basis), it raised the repulsion by 8 to 48% at 2 to 5 eV, and moved it by up to 5% near 35 eV, and by at most 0.6% over 200 eV. So the last few eV are probably too low, and the free atom's spin needn't be the real one's."], "free_atoms_in_r²SCAN": {"Kr": {"spin": 0, "highest_filled_level_eV": -9.65}, "W": {"spin": 6, "highest_filled_level_eV": -4.3}}, "energies_eV": [{"distance_Å": 0.35, "r²SCAN": 9072.5, "LDA": 9052.4, "PBE0": 9066.7, "ωB97M-V": 9071.4, "Hartree–Fock": 9075.0, "ZBL": 10027.4, "Kr–C": 9086.6, "Molière": 10339.9}, {"distance_Å": 0.4, "r²SCAN": 6210.6, "LDA": 6194.0, "PBE0": 6206.8, "ωB97M-V": 6210.7, "Hartree–Fock": 6215.9, "ZBL": 6904.7, "Kr–C": 6202.3, "Molière": 7382.5}, {"distance_Å": 0.45, "r²SCAN": 4384.1, "LDA": 4370.1, "PBE0": 4381.3, "ωB97M-V": 4384.3, "Hartree–Fock": 4390.1, "ZBL": 4889.1, "Kr–C": 4348.1, "Molière": 5382.6}, {"distance_Å": 0.5, "r²SCAN": 3138.2, "LDA": 3126.2, "PBE0": 3136.2, "ωB97M-V": 3138.7, "Hartree–Fock": 3144.7, "ZBL": 3541.1, "Kr–C": 3116.3, "Molière": 3985.4}, {"distance_Å": 0.6, "r²SCAN": 1643.4, "LDA": 1635.1, "PBE0": 1642.3, "ωB97M-V": 1643.7, "Hartree–Fock": 1646.9, "MP2": 1644.1, "CCSD(T)": 1645.1, "ZBL": 1957.9, "Kr–C": 1687.2, "Molière": 2257.7}, {"distance_Å": 0.7, "r²SCAN": 925.7, "LDA": 919.1, "PBE0": 925.1, "ωB97M-V": 926.0, "Hartree–Fock": 929.5, "MP2": 925.2, "CCSD(T)": 926.4, "ZBL": 1141.1, "Kr–C": 963.4, "Molière": 1318.5}, {"distance_Å": 0.8, "r²SCAN": 556.4, "LDA": 550.7, "PBE0": 556.1, "ωB97M-V": 556.8, "Hartree–Fock": 561.3, "MP2": 555.7, "CCSD(T)": 557.1, "ZBL": 691.7, "Kr–C": 571.5, "Molière": 786.7}, {"distance_Å": 0.9, "r²SCAN": 347.2, "LDA": 342.2, "PBE0": 347.1, "ωB97M-V": 347.6, "Hartree–Fock": 353.0, "MP2": 346.4, "CCSD(T)": 348.1, "ZBL": 432.6, "Kr–C": 348.5, "Molière": 476.9}, {"distance_Å": 1.0, "r²SCAN": 222.1, "LDA": 217.6, "PBE0": 222.1, "ωB97M-V": 222.5, "Hartree–Fock": 228.2, "MP2": 221.0, "CCSD(T)": 222.8, "ZBL": 277.7, "Kr–C": 216.9, "Molière": 292.8}, {"distance_Å": 1.1, "r²SCAN": 144.1, "LDA": 139.9, "PBE0": 144.2, "ωB97M-V": 144.7, "Hartree–Fock": 151.3, "MP2": 142.5, "CCSD(T)": 144.5, "ZBL": 182.3, "Kr–C": 137.1, "Molière": 181.6}, {"distance_Å": 1.2, "r²SCAN": 94.87, "LDA": 91.13, "PBE0": 94.91, "ωB97M-V": 95.29, "Hartree–Fock": 101.4, "MP2": 93.35, "CCSD(T)": 95.07, "ZBL": 122.2, "Kr–C": 87.63, "Molière": 113.5}, {"distance_Å": 1.3, "r²SCAN": 63.72, "LDA": 60.32, "PBE0": 63.69, "ωB97M-V": 63.94, "Hartree–Fock": 68.91, "MP2": 62.25, "CCSD(T)": 63.72, "ZBL": 83.45, "Kr–C": 56.54, "Molière": 71.48}, {"distance_Å": 1.4, "r²SCAN": 42.96, "LDA": 40.24, "PBE0": 42.82, "ωB97M-V": 42.98, "Hartree–Fock": 47.18, "MP2": 42.05, "CCSD(T)": 43.08, "ZBL": 57.95, "Kr–C": 36.74, "Molière": 45.28}, {"distance_Å": 1.5, "r²SCAN": 28.84, "LDA": 26.41, "PBE0": 28.7, "ωB97M-V": 28.8, "Hartree–Fock": 32.68, "MP2": 28.04, "CCSD(T)": 28.9, "ZBL": 40.87, "Kr–C": 24.02, "Molière": 28.82}, {"distance_Å": 1.6, "r²SCAN": 19.41, "LDA": 17.24, "PBE0": 19.27, "ωB97M-V": 19.3, "Hartree–Fock": 22.85, "MP2": 18.68, "CCSD(T)": 19.38, "ZBL": 29.22, "Kr–C": 15.78, "Molière": 18.43}, {"distance_Å": 1.8, "r²SCAN": 8.879, "LDA": 7.136, "PBE0": 8.741, "ωB97M-V": 8.604, "Hartree–Fock": 11.51, "MP2": 8.297, "CCSD(T)": 8.665, "ZBL": 15.48, "Kr–C": 6.898, "Molière": 7.624}, {"distance_Å": 2.0, "r²SCAN": 4.255, "LDA": 2.843, "PBE0": 4.116, "ωB97M-V": 3.818, "Hartree–Fock": 5.764, "MP2": 3.976, "CCSD(T)": 3.878, "ZBL": 8.53, "Kr–C": 3.054, "Molière": 3.192}, {"distance_Å": 2.2, "r²SCAN": 2.167, "LDA": 1.16, "PBE0": 2.178, "ωB97M-V": 1.749, "Hartree–Fock": 2.982, "MP2": 2.025, "CCSD(T)": 1.829, "ZBL": 4.841, "Kr–C": 1.366, "Molière": 1.35}, {"distance_Å": 2.4, "r²SCAN": 1.03, "LDA": 0.557, "PBE0": 1.061, "ωB97M-V": 0.895, "Hartree–Fock": 1.641, "MP2": 0.954, "CCSD(T)": 0.983, "ZBL": 2.809, "Kr–C": 0.616, "Molière": 0.576}, {"distance_Å": 2.6, "r²SCAN": 0.491, "LDA": 0.137, "PBE0": 0.533, "ωB97M-V": 0.541, "Hartree–Fock": 0.97, "MP2": 0.456, "CCSD(T)": 0.507, "ZBL": 1.658, "Kr–C": 0.28, "Molière": 0.247}, {"distance_Å": 2.8, "r²SCAN": 0.228, "LDA": -0.04, "PBE0": 0.274, "ωB97M-V": 0.286, "Hartree–Fock": 0.608, "MP2": 0.211, "CCSD(T)": 0.247, "ZBL": 0.99, "Kr–C": 0.128, "Molière": 0.107}, {"distance_Å": 3.0, "r²SCAN": 0.096, "LDA": -0.106, "PBE0": 0.141, "ωB97M-V": 0.159, "Hartree–Fock": 0.394, "MP2": 0.084, "CCSD(T)": 0.111, "ZBL": 0.597, "Kr–C": 0.059, "Molière": 0.046}, {"distance_Å": 3.25, "r²SCAN": 0.019, "LDA": -0.123, "PBE0": 0.059, "ωB97M-V": 0.083, "Hartree–Fock": 0.232, "MP2": 0.007, "CCSD(T)": 0.027, "ZBL": 0.321, "Kr–C": 0.022, "Molière": 0.016}], "closest_approach": {"about": "The turning point of a head-on collision with that energy in the centre-of-mass frame, by interpolating each method's energies.", "values": [{"energy_eV": 1, "distance_Å": {"r²SCAN": 2.408, "LDA": 2.24, "PBE0": 2.417, "ωB97M-V": 2.363, "Hartree–Fock": 2.588, "MP2": 2.387, "CCSD(T)": 2.395, "ZBL": 2.796, "Kr–C": 2.278, "Molière": 2.27}, "formulas'_errors_in_%_of_r²SCAN's_distance": {"ZBL": 16.1, "Kr–C": -5.4, "Molière": -5.7}, "of_the_methods_but_Hartree–Fock": {"spread_in_%_of_r²SCAN's_distance": 7.4, "against_ZBL": "all stop the atoms closer together"}}, {"energy_eV": 3, "distance_Å": {"r²SCAN": 2.104, "LDA": 1.988, "PBE0": 2.099, "ωB97M-V": 2.06, "Hartree–Fock": 2.198, "MP2": 2.083, "CCSD(T)": 2.066, "ZBL": 2.375, "Kr–C": 2.004, "Molière": 2.014}, "formulas'_errors_in_%_of_r²SCAN's_distance": {"ZBL": 12.9, "Kr–C": -4.7, "Molière": -4.3}, "of_the_methods_but_Hartree–Fock": {"spread_in_%_of_r²SCAN's_distance": 5.5, "against_ZBL": "all stop the atoms closer together"}}, {"energy_eV": 10, "distance_Å": {"r²SCAN": 1.769, "LDA": 1.724, "PBE0": 1.765, "ωB97M-V": 1.763, "Hartree–Fock": 1.841, "MP2": 1.752, "CCSD(T)": 1.764, "ZBL": 1.946, "Kr–C": 1.71, "Molière": 1.738}, "formulas'_errors_in_%_of_r²SCAN's_distance": {"ZBL": 10.0, "Kr–C": -3.3, "Molière": -1.7}, "of_the_methods_but_Hartree–Fock": {"spread_in_%_of_r²SCAN's_distance": 2.5, "against_ZBL": "all stop the atoms closer together"}}, {"energy_eV": 30, "distance_Å": {"r²SCAN": 1.49, "LDA": 1.47, "PBE0": 1.489, "ωB97M-V": 1.49, "Hartree–Fock": 1.524, "MP2": 1.483, "CCSD(T)": 1.491, "ZBL": 1.592, "Kr–C": 1.448, "Molière": 1.491}, "formulas'_errors_in_%_of_r²SCAN's_distance": {"ZBL": 6.8, "Kr–C": -2.9, "Molière": 0.1}, "of_the_methods_but_Hartree–Fock": {"spread_in_%_of_r²SCAN's_distance": 1.4, "against_ZBL": "all stop the atoms closer together"}}, {"energy_eV": 100, "distance_Å": {"r²SCAN": 1.187, "LDA": 1.178, "PBE0": 1.187, "ωB97M-V": 1.188, "Hartree–Fock": 1.204, "MP2": 1.183, "CCSD(T)": 1.188, "ZBL": 1.252, "Kr–C": 1.17, "Molière": 1.227}, "formulas'_errors_in_%_of_r²SCAN's_distance": {"ZBL": 5.5, "Kr–C": -1.4, "Molière": 3.4}, "of_the_methods_but_Hartree–Fock": {"spread_in_%_of_r²SCAN's_distance": 0.9, "against_ZBL": "all stop the atoms closer together"}}, {"energy_eV": 300, "distance_Å": {"r²SCAN": 0.932, "LDA": 0.929, "PBE0": 0.932, "ωB97M-V": 0.933, "Hartree–Fock": 0.937, "MP2": 0.932, "CCSD(T)": 0.933, "ZBL": 0.982, "Kr–C": 0.931, "Molière": 0.995}, "formulas'_errors_in_%_of_r²SCAN's_distance": {"ZBL": 5.4, "Kr–C": -0.1, "Molière": 6.7}, "of_the_methods_but_Hartree–Fock": {"spread_in_%_of_r²SCAN's_distance": 0.4, "against_ZBL": "all stop the atoms closer together"}}, {"energy_eV": 1000, "distance_Å": {"r²SCAN": 0.686, "LDA": 0.685, "PBE0": 0.686, "ωB97M-V": 0.686, "Hartree–Fock": 0.686, "MP2": 0.686, "CCSD(T)": 0.686, "ZBL": 0.726, "Kr–C": 0.693, "Molière": 0.753}, "formulas'_errors_in_%_of_r²SCAN's_distance": {"ZBL": 5.8, "Kr–C": 1.1, "Molière": 9.8}, "of_the_methods_but_Hartree–Fock": {"spread_in_%_of_r²SCAN's_distance": 0.2, "against_ZBL": "all stop the atoms closer together"}}, {"energy_eV": 3000, "distance_Å": {"r²SCAN": 0.507, "LDA": 0.506, "PBE0": 0.507, "ωB97M-V": 0.507, "Hartree–Fock": 0.507, "ZBL": 0.527, "Kr–C": 0.506, "Molière": 0.549}, "formulas'_errors_in_%_of_r²SCAN's_distance": {"ZBL": 4.0, "Kr–C": -0.2, "Molière": 8.4}, "of_the_methods_but_Hartree–Fock": {"spread_in_%_of_r²SCAN's_distance": 0.1, "against_ZBL": "all stop the atoms closer together"}}]}, "momentum_transfer_cross_section": {"about": "The classical scattering integral of 1 − cos θ over the impact area, at that energy in the centre-of-mass frame, by our own quadrature. A calculated curve counts only where it's positive, so the pair's attraction is left out. The nuclear stopping is the energy that the moving atom loses to one at rest, integrated over the impact area, and so is that area times half its loss in a head-on collision. It's for the elements' mean masses, and leaves out electronic stopping.", "values": [{"energy_eV": 100, "area_Å²": {"r²SCAN": 5.1, "LDA": 5.01, "PBE0": 5.1, "ωB97M-V": 5.11, "Hartree–Fock": 5.25, "MP2": 5.06, "CCSD(T)": 5.11, "ZBL": 5.68, "Kr–C": 4.89, "Molière": 5.31}, "formulas'_errors_in_%_of_r²SCAN's_area": {"ZBL": 11.4, "Kr–C": -4.1, "Molière": 4.2}, "nuclear_stopping": {"Kr on W": {"energy_in_the_laboratory_eV": 146, "eV_Å²": {"r²SCAN": 319.0, "ZBL": 355.0}}, "W on Kr": {"energy_in_the_laboratory_eV": 319, "eV_Å²": {"r²SCAN": 700.0, "ZBL": 780.0}}}}, {"energy_eV": 300, "area_Å²": {"r²SCAN": 3.22, "LDA": 3.19, "PBE0": 3.22, "ωB97M-V": 3.23, "Hartree–Fock": 3.27, "MP2": 3.21, "CCSD(T)": 3.23, "ZBL": 3.56, "Kr–C": 3.18, "Molière": 3.58}, "formulas'_errors_in_%_of_r²SCAN's_area": {"ZBL": 10.5, "Kr–C": -1.3, "Molière": 11.1}, "nuclear_stopping": {"Kr on W": {"energy_in_the_laboratory_eV": 437, "eV_Å²": {"r²SCAN": 605.0, "ZBL": 669.0}}, "W on Kr": {"energy_in_the_laboratory_eV": 958, "eV_Å²": {"r²SCAN": 1330.0, "ZBL": 1470.0}}}}, {"energy_eV": 1000, "area_Å²": {"r²SCAN": 1.8, "LDA": 1.79, "PBE0": 1.8, "ωB97M-V": 1.8, "Hartree–Fock": 1.8, "MP2": 1.8, "CCSD(T)": 1.8, "ZBL": 2.01, "Kr–C": 1.83, "Molière": 2.13}, "formulas'_errors_in_%_of_r²SCAN's_area": {"ZBL": 11.6, "Kr–C": 1.6, "Molière": 18.8}, "nuclear_stopping": {"Kr on W": {"energy_in_the_laboratory_eV": 1456, "eV_Å²": {"r²SCAN": 1130.0, "ZBL": 1260.0}}, "W on Kr": {"energy_in_the_laboratory_eV": 3194, "eV_Å²": {"r²SCAN": 2470.0, "ZBL": 2750.0}}}}, {"energy_eV": 3000, "area_Å²": {"r²SCAN": 0.997, "LDA": 0.994, "PBE0": 0.996, "ωB97M-V": 0.997, "Hartree–Fock": 0.997, "ZBL": 1.1, "Kr–C": 1.01, "Molière": 1.2}, "formulas'_errors_in_%_of_r²SCAN's_area": {"ZBL": 10.2, "Kr–C": 1.3, "Molière": 20.2}, "nuclear_stopping": {"Kr on W": {"energy_in_the_laboratory_eV": 4367, "eV_Å²": {"r²SCAN": 1870.0, "ZBL": 2060.0}}, "W on Kr": {"energy_in_the_laboratory_eV": 9582, "eV_Å²": {"r²SCAN": 4110.0, "ZBL": 4530.0}}}}]}, "electronic_states": {"about": "In r²SCAN. The screening is the energy as a share of the bare nuclei's repulsion. The spin is the excess of electrons with one spin over those with the other, or 2S. Where S² is well over S(S + 1), the determinant mixes several spin states, and its spin needn't be the true ground state's. Other methods' spins are given where their lowest configuration's differs. A dipole is positive if the second atom's end is. The next configuration's energy is over the lowest's, and is given only where one that was run lies within 1 eV. It has to differ in its numbers of σ, π, δ or φ electrons, or of doubly filled orbitals.", "values": [{"distance_Å": 0.35, "screening": 0.0828, "electrons": "40 σ, 46 π, 20 δ, 4 φ", "spin": 2, "S²": 2.01, "highest_filled_level_eV": -3.61, "dipole_D": -1.62, "starts_tried": 15}, {"distance_Å": 0.4, "screening": 0.0648, "electrons": "40 σ, 46 π, 20 δ, 4 φ", "spin": 2, "S²": 2.01, "highest_filled_level_eV": -4.16, "dipole_D": 0.22, "starts_tried": 14}, {"distance_Å": 0.45, "screening": 0.0514, "electrons": "40 σ, 46 π, 20 δ, 4 φ", "spin": 2, "S²": 2.01, "highest_filled_level_eV": -4.06, "dipole_D": 1.88, "next_configuration_eV": 0.51, "starts_tried": 15}, {"distance_Å": 0.5, "screening": 0.0409, "electrons": "40 σ, 46 π, 20 δ, 4 φ", "spin": 2, "S²": 2.07, "highest_filled_level_eV": -4.73, "dipole_D": -3.27, "next_configuration_eV": 0.98, "starts_tried": 14}, {"distance_Å": 0.6, "screening": 0.0257, "electrons": "40 σ, 46 π, 20 δ, 4 φ", "spin": 2, "S²": 2.02, "highest_filled_level_eV": -4.56, "dipole_D": -3.53, "next_configuration_eV": 0.9, "starts_tried": 13}, {"distance_Å": 0.7, "screening": 0.0169, "electrons": "40 σ, 46 π, 20 δ, 4 φ", "spin": 2, "S²": 2.01, "highest_filled_level_eV": -4.54, "dipole_D": -2.98, "next_configuration_eV": 0.86, "starts_tried": 12}, {"distance_Å": 0.8, "screening": 0.0116, "electrons": "40 σ, 46 π, 20 δ, 4 φ", "spin": 2, "S²": 2.01, "highest_filled_level_eV": -4.54, "dipole_D": -2.37, "next_configuration_eV": 0.83, "starts_tried": 12}, {"distance_Å": 0.9, "screening": 0.00815, "electrons": "40 σ, 46 π, 20 δ, 4 φ", "spin": 2, "S²": 2.01, "highest_filled_level_eV": -4.53, "dipole_D": -1.6, "next_configuration_eV": 0.81, "starts_tried": 14}, {"distance_Å": 1.0, "screening": 0.00579, "electrons": "40 σ, 46 π, 20 δ, 4 φ", "spin": 2, "S²": 2.03, "highest_filled_level_eV": -4.48, "dipole_D": -0.96, "next_configuration_eV": 0.02, "starts_tried": 20}, {"distance_Å": 1.1, "screening": 0.00413, "electrons": "42 σ, 44 π, 20 δ, 4 φ", "spin": 0, "S²": 0.0, "highest_filled_level_eV": -4.38, "dipole_D": -1.38, "next_configuration_eV": 0.7, "starts_tried": 15}, {"distance_Å": 1.2, "screening": 0.00297, "electrons": "42 σ, 44 π, 20 δ, 4 φ", "spin": 0, "S²": 0.0, "highest_filled_level_eV": -4.24, "dipole_D": -0.97, "next_configuration_eV": 0.83, "starts_tried": 17}, {"distance_Å": 1.3, "screening": 0.00216, "electrons": "42 σ, 44 π, 20 δ, 4 φ", "spin": 0, "S²": 0.0, "highest_filled_level_eV": -3.48, "dipole_D": -0.75, "spin_in_other_methods": {"Hartree–Fock": 4}, "next_configuration_eV": 0.05, "starts_tried": 20}, {"distance_Å": 1.4, "screening": 0.00157, "electrons": "42 σ, 46 π, 18 δ, 4 φ", "spin": 4, "S²": 6.02, "highest_filled_level_eV": -4.17, "dipole_D": -0.26, "next_configuration_eV": 0.12, "starts_tried": 21}, {"distance_Å": 1.5, "screening": 0.00113, "electrons": "42 σ, 46 π, 18 δ, 4 φ", "spin": 4, "S²": 6.03, "highest_filled_level_eV": -4.14, "dipole_D": -0.4, "next_configuration_eV": 0.62, "starts_tried": 24}, {"distance_Å": 1.6, "screening": 0.00081, "electrons": "42 σ, 46 π, 18 δ, 4 φ", "spin": 4, "S²": 6.03, "highest_filled_level_eV": -4.17, "dipole_D": -0.62, "starts_tried": 17}, {"distance_Å": 1.8, "screening": 0.000417, "electrons": "42 σ, 46 π, 18 δ, 4 φ", "spin": 4, "S²": 6.04, "highest_filled_level_eV": -3.94, "dipole_D": -1.22, "starts_tried": 18}, {"distance_Å": 2.0, "screening": 0.000222, "electrons": "42 σ, 46 π, 18 δ, 4 φ", "spin": 4, "S²": 6.04, "highest_filled_level_eV": -3.71, "dipole_D": -1.94, "spin_in_other_methods": {"Hartree–Fock": 6}, "next_configuration_eV": 0.36, "starts_tried": 18}, {"distance_Å": 2.2, "screening": 0.000124, "electrons": "42 σ, 46 π, 18 δ, 4 φ", "spin": 6, "S²": 12.01, "highest_filled_level_eV": -3.07, "dipole_D": -3.72, "spin_in_other_methods": {"LDA": 4, "ωB97M-V": 4, "CCSD(T)": 4}, "next_configuration_eV": 0.15, "starts_tried": 19}, {"distance_Å": 2.4, "screening": 6.45e-05, "electrons": "42 σ, 46 π, 18 δ, 4 φ", "spin": 6, "S²": 12.01, "highest_filled_level_eV": -3.33, "dipole_D": -3.12, "spin_in_other_methods": {"ωB97M-V": 4, "CCSD(T)": 4}, "next_configuration_eV": 0.5, "starts_tried": 17}, {"distance_Å": 2.6, "screening": 3.33e-05, "electrons": "42 σ, 46 π, 18 δ, 4 φ", "spin": 6, "S²": 12.01, "highest_filled_level_eV": -3.56, "dipole_D": -2.49, "next_configuration_eV": 0.69, "starts_tried": 17}, {"distance_Å": 2.8, "screening": 1.66e-05, "electrons": "42 σ, 46 π, 18 δ, 4 φ", "spin": 6, "S²": 12.01, "highest_filled_level_eV": -3.77, "dipole_D": -1.9, "next_configuration_eV": 0.77, "starts_tried": 17}, {"distance_Å": 3.0, "screening": 7.54e-06, "electrons": "42 σ, 46 π, 18 δ, 4 φ", "spin": 6, "S²": 12.01, "highest_filled_level_eV": -3.93, "dipole_D": -1.4, "next_configuration_eV": 0.77, "starts_tried": 17}, {"distance_Å": 3.25, "screening": 1.64e-06, "electrons": "42 σ, 46 π, 18 δ, 4 φ", "spin": 6, "S²": 12.01, "highest_filled_level_eV": -4.08, "dipole_D": -0.91, "next_configuration_eV": 0.74, "starts_tried": 17}]}, "convergence_with_the_basis": [{"distance_Å": 0.5, "r²SCAN_eV": {"double_zeta": 3163.8, "triple_zeta": 3138.2, "quadruple_zeta": 3134.4}, "triple_over_quadruple_in_%": 0.1}, {"distance_Å": 0.9, "r²SCAN_eV": {"double_zeta": 350.8, "triple_zeta": 347.2, "quadruple_zeta": 345.0}, "triple_over_quadruple_in_%": 0.6}, {"distance_Å": 1.5, "r²SCAN_eV": {"double_zeta": 29.16, "triple_zeta": 28.84, "quadruple_zeta": 28.62}, "triple_over_quadruple_in_%": 0.8}, {"distance_Å": 2.2, "r²SCAN_eV": {"double_zeta": 2.187, "triple_zeta": 2.167, "quadruple_zeta": 2.153}, "triple_over_quadruple_in_%": 0.7}], "against_VASP": {"about": "How close VASP's PAW files can come. These are other runs than those above: r²SCAN without spin and with Fermi smearing of 0.3 eV, for the pair and its atoms, so that both codes treat spin and occupations alike. The values are free energies. VASP had its PBE-made files, a cubic box of 11 Å and the stated cutoff. Its error is against PySCF with all electrons, and includes those of its frozen cores, its overlapping spheres, its cutoff and its box, and that of PySCF's basis. The box's reached 3.5% in tests with Cs, at 3 eV. VASP's error is given as a percentage only where the all-electron repulsion is over 3 eV. A null is a run that didn't converge or finish, as VASP's may not where its spheres overlap far.", "values": [{"distance_Å": 1.1, "all_electrons_eV": 141.4, "VASP_eV": {"Kr and W at 400 eV": 105.0, "Kr and W_sv at 400 eV": 136.7, "Kr_GW and W_sv_GW at 900 eV": 135.7}, "error_in_%": {"Kr and W at 400 eV": -25.7, "Kr and W_sv at 400 eV": -3.3, "Kr_GW and W_sv_GW at 900 eV": -4.0}}, {"distance_Å": 1.2, "all_electrons_eV": 92.15, "VASP_eV": {"Kr and W at 400 eV": 77.41, "Kr and W_sv at 400 eV": 93.91, "Kr_GW and W_sv_GW at 900 eV": 90.39}, "error_in_%": {"Kr and W at 400 eV": -16.0, "Kr and W_sv at 400 eV": 1.9, "Kr_GW and W_sv_GW at 900 eV": -1.9}}, {"distance_Å": 1.3, "all_electrons_eV": 60.74, "VASP_eV": {"Kr and W at 400 eV": 55.77, "Kr and W_sv at 400 eV": 63.64, "Kr_GW and W_sv_GW at 900 eV": 60.29}, "error_in_%": {"Kr and W at 400 eV": -8.2, "Kr and W_sv at 400 eV": 4.8, "Kr_GW and W_sv_GW at 900 eV": -0.7}}, {"distance_Å": 1.4, "all_electrons_eV": 40.26, "VASP_eV": {"Kr and W at 400 eV": 39.2, "Kr and W_sv at 400 eV": 42.47, "Kr_GW and W_sv_GW at 900 eV": 40.2}, "error_in_%": {"Kr and W at 400 eV": -2.7, "Kr and W_sv at 400 eV": 5.5, "Kr_GW and W_sv_GW at 900 eV": -0.2}}, {"distance_Å": 1.5, "all_electrons_eV": 26.68, "VASP_eV": {"Kr and W at 400 eV": 26.89, "Kr and W_sv at 400 eV": 27.97, "Kr_GW and W_sv_GW at 900 eV": 26.73}, "error_in_%": {"Kr and W at 400 eV": 0.8, "Kr and W_sv at 400 eV": 4.9, "Kr_GW and W_sv_GW at 900 eV": 0.2}}, {"distance_Å": 1.6, "all_electrons_eV": 17.58, "VASP_eV": {"Kr and W at 400 eV": 18.05, "Kr and W_sv at 400 eV": 18.27, "Kr_GW and W_sv_GW at 900 eV": 17.68}, "error_in_%": {"Kr and W at 400 eV": 2.6, "Kr and W_sv at 400 eV": 3.9, "Kr_GW and W_sv_GW at 900 eV": 0.5}}, {"distance_Å": 1.8, "all_electrons_eV": 7.437, "VASP_eV": {"Kr and W at 400 eV": 7.685, "Kr and W_sv at 400 eV": 7.66, "Kr_GW and W_sv_GW at 900 eV": 7.514}, "error_in_%": {"Kr and W at 400 eV": 3.3, "Kr and W_sv at 400 eV": 3.0, "Kr_GW and W_sv_GW at 900 eV": 1.0}}, {"distance_Å": 2.0, "all_electrons_eV": 2.999, "VASP_eV": {"Kr and W at 400 eV": 3.072, "Kr and W_sv at 400 eV": 3.103, "Kr_GW and W_sv_GW at 900 eV": 3.019}}, {"distance_Å": 2.2, "all_electrons_eV": 1.162, "VASP_eV": {"Kr and W at 400 eV": 1.172, "Kr and W_sv at 400 eV": 1.216, "Kr_GW and W_sv_GW at 900 eV": 1.156}}, {"distance_Å": 2.4, "all_electrons_eV": 0.46, "VASP_eV": {"Kr and W at 400 eV": 0.448, "Kr and W_sv at 400 eV": 0.492, "Kr_GW and W_sv_GW at 900 eV": 0.451}}]}, "run_times": ["a free atom's levels in PySCF, in r²SCAN and then Hartree–Fock, to choose its frozen core, 2 runs (1 atoms): 3 to 18 s each on 16 vCPUs (AMD EPYC, Intel Xeon).", "all-electron runs of a free atom in PySCF: a search of its configurations in r²SCAN, and then LDA, PBE0, ωB97M-V, Hartree–Fock, MP2 and CCSD(T), 2 runs (1 atoms): 44 to 366 s each on 16 vCPUs (Intel Xeon).", "all-electron runs of the pair at each distance in PySCF: a search of its configurations in r²SCAN, and then LDA, PBE0, ωB97M-V, Hartree–Fock, MP2 and CCSD(T) (2 atoms): 8,905 s on 32 vCPUs (AMD EPYC).", "a search of the pair's configurations, in all-electron Hartree–Fock in PySCF (2 atoms): 3,256 s on 32 vCPUs (AMD EPYC).", "all-electron runs of a free atom in PySCF, from each high-spin filling of its s and d orbitals: r²SCAN, LDA, PBE0, ωB97M-V, Hartree–Fock, MP2 and CCSD(T) (1 atoms): 236 s on 16 vCPUs (Intel Xeon).", "all-electron r²SCAN single points without spin in PySCF, of the pair and its atoms (2 atoms): 275 s on 16 vCPUs (Intel Xeon)."]}